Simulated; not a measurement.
{"formula": "Lu5Sn3", "space_group": "P6_3/mcm", "property": "relaxed structure and ground state", "method": {"name": "HSEsol", "program": "dft", "in_general": "The crystal is relaxed with density functional theory in a plane-wave PAW code, using HSEsol, a hybrid of PBEsol with a quarter of exact exchange at short range, with spin. DFT starts from a learned potential's guess (PET-MAD or PET-OMat) where that lies near the starting structure, and from the starting structure too where the guess goes far. A few collinear magnetic orders are tried wherever a moment survives, and the relaxation keeps the starting symmetry unless such an order lowers it. All this is at 0 K, for perfectly ordered crystals, without zero-point energy, spin–orbit coupling, a Hubbard U or long-range dispersion forces. Here r²SCAN relaxes each crystal first and searches its magnetic orders. HSEsol then relaxes it again on a coarser k-mesh, and its energy is corrected to the usual mesh by the change that r²SCAN shows between the two. In HSE06, where we tested it, that leaves an error of about 2 meV per atom in an insulator, and up to 20 in a metal. Where both functionals give a crystal no moments and a gap of over 0.15 eV, and r²SCAN shows that the coarser mesh displaces its structure, that is corrected in the same way.", "caveats": ["HSEsol keeps HSE06's screening length, which HSE06's authors chose partly by its agreement with 13 solids' measured band gaps."]}, "notes": ["HSEsol began from r²SCAN's result, and ran on a coarser k-mesh. Its energy is corrected to the usual mesh by the change that r²SCAN shows between the two, which in a metal leaves it uncertain by 5 to 20 meV per atom."], "values": {"volume_Å3_per_atom": 25.75, "density_g_per_cm3": 9.92, "formation_energy_eV_per_atom": -0.802, "band_gap_eV": 0.0, "magnetic_order": "none"}, "structure": {"cell": {"a": 8.673, "c": 6.325}, "sites": [["Lu", "4d", "1/3", "2/3", 0], ["Lu", "6g", 0.2374, 0, 0.25], ["Sn", "6g", 0.6052, 0, 0.25]], "relaxed_in": "HSEsol", "starting_structure": "a calculated one from the Materials Project", "before_relaxation": {"space_group": "P6_3/mcm", "cell": {"a": 8.708, "c": 6.368}, "sites": [["Lu", "4d", "1/3", "2/3", 0], ["Lu", "6g", 0.2373, 0, 0.25], ["Sn", "6g", 0.6054, 0, 0.25]]}}, "notes_on_the_results": {"notes": ["Relaxed Lu₅Sn₃: space group P6_3/mcm, 16 atoms in the primitive cell, 25.75 Å³ per atom, 9.92 g/cm³", "Neighbours: Lu1 has 6 Sn at 3.10 Å and 8 Lu (2 at 3.16 and 6 at 3.74 Å). Lu2 has 5 Sn (2 at 2.99, 1 at 3.19 and 2 at 3.44 Å) and 10 Lu (2 at 3.57, 4 at 3.74 and 4 at 3.77 Å). Sn has 9 Lu at 2.99 to 3.44 Å and 2 Sn at 3.65 Å.", "Formation energy: −0.802 eV per atom, from hcp Lu (space group P6_3/mmc, ferromagnetic in the lowest state that our search found in HSEsol, unlike the real metal) and grey Sn (space group Fd-3m).", "Magnetism: no moments. No lower state with moments came from a search in r²SCAN.", "r²SCAN had relaxed the crystal to 26.14 Å³ per atom.", "Band gap (HSEsol): none, so it is a metal."]}, "run_times": {"this_calculation": ["r²SCAN single point, 9 runs (16 atoms): from 11 s (36 k-points) to 43 s (96 k-points, spin-polarised, light settings) on 4 vCPUs (AMD EPYC), summing to 4.2 min.", "r²SCAN single point, 5 runs (spin-polarised, light settings): from 19 s to 57 s (both of those: 16 atoms, 96 k-points) on 16 vCPUs, summing to 3.0 min.", "r²SCAN relaxation (16 atoms, 150 k-points, 5 steps): 20 s on 16 vCPUs (AMD EPYC).", "HSEsol relaxation (16 atoms, 36 k-points, 4 steps): 16 min on 32 vCPUs (Intel Xeon).", "Together these used 9.6 vCPU-hours."]}}